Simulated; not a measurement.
{"formula": "CaHfS3", "space_group": "Pnma", "property": "electric field gradients and quadrupole couplings", "method": {"name": "r²SCAN", "program": "dft", "known_error": "In our tests on 74 crystals, 83 quadrupole couplings of various elements lay typically 10% from the measured ones, and within 25% four times in five, though small ones can be far off."}, "notes": ["The gradients are for atoms at rest. Vzz is the tensor's principal value of largest size. A coupling is the size of eQVzz/h, for the isotope's tabulated quadrupole moment Q (Stone, IAEA, INDC(NDS)-0833, 2021). A site's number counts its element's sites in the structure's order.", "Spin–orbit coupling is left out, which can move the gradients at and beside Hf. In our tests it moved some heavy elements' by next to nothing, and Bi's in Bi₂Se₃ by over half.", "The remaining notes are on the crystal's structure and ground state.", "The gap in r²SCAN is typically 20 to 30% too narrow, by our tests."], "values": {"sites": {"Ca": {"Vzz_1e21_V_per_m2": -1.88, "asymmetry": 0.59, "isotope": "43Ca", "quadrupole_coupling_size_MHz": 1.85, "highest_NQR_line_MHz": 0.382}, "Hf": {"Vzz_1e21_V_per_m2": 4.32, "asymmetry": 0.69, "isotope": "177Hf", "quadrupole_coupling_size_MHz": 352, "highest_NQR_line_MHz": 71.6}, "S1": {"Vzz_1e21_V_per_m2": 2.48, "asymmetry": 0.64, "Vzz_axis": "along b", "isotope": "33S", "quadrupole_coupling_size_MHz": 4.17, "highest_NQR_line_MHz": 2.22}, "S2": {"Vzz_1e21_V_per_m2": -2.57, "asymmetry": 0.74, "Vzz_axis": "at 61° to its shortest bond (to Hf)", "isotope": "33S", "quadrupole_coupling_size_MHz": 4.31, "highest_NQR_line_MHz": 2.34}}}, "structure": {"cell": {"a": 6.999, "b": 9.562, "c": 6.533}, "sites": [["Ca", "4c", 0.0908, 0.25, 0.4681], ["Hf", "4a", 0, 0, 0], ["S", "4c", 0.4672, 0.25, 0.622], ["S", "8d", 0.1911, 0.5616, 0.6841]], "relaxed_in": "r²SCAN", "starting_structure": "a calculated one from the Materials Project"}, "ground_state": {"method": "r²SCAN", "program": "dft", "energy_above_hull_meV_per_atom": 30, "magnetic_order": "none"}, "notes_on_the_results": {"notes": ["By Löwdin's projections, S1's p orbital along the axis of Vzz holds 1.55 electrons, and the two across it 1.63 each on average; S2's p orbital along the axis of Vzz holds 1.64 electrons, and the two across it 1.58 each on average. These counts move charge from anions to cations, so they compare only between sites with like neighbours, and to about 0.03 electron. In our tests an imbalance of under 0.2 electron followed the gradient poorly."]}, "run_times": {"this_property": ["r²SCAN single point with electric field gradients (20 atoms, 96 k-points): 20 s on 4 vCPUs (AMD EPYC).", "r²SCAN single point (20 atoms, 96 k-points): 34 s on 4 vCPUs (AMD EPYC).", "Together these used 3.6 vCPU-minutes."]}}